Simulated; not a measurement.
{"formula": "Fe3Rh4Ir", "space_group": "Pmma", "property": "Mössbauer parameters", "of": {"nucleus": "193Ir"}, "method": {"name": "r²SCAN", "program": "dft", "known_error": "These runs use the DFT code's usual PAW data, as the ground state did."}, "notes": ["The hyperfine field rests on the calculated magnetic order, leaves out its orbital and dipolar parts, which can be as large, and isn't given as a value. It has hardly been tested at this nucleus, and may be several times off.", "Spin–orbit coupling is left out, which can move the gradients at and beside Ir. In our tests it moved some heavy elements' by next to nothing, and Bi's in Bi₂Se₃ by over half.", "The gradients are those of the magnetic state, whose order, uneven filling of the orbitals or slight distortion can give a site a gradient or an asymmetry that the structure's symmetry forbids.", "The remaining notes are on the crystal's structure and ground state.", "r²SCAN puts the magnetic metals Cr, Fe and Co too low in energy beside many of their compounds, so one that has been made can seem unstable, most of all where that element is among its competing phases.", "r²SCAN can give a metal moments that are too large, or that the real one lacks, and can choose the wrong order."], "structure": {"cell": {"a": 8.708, "b": 5.393, "c": 4.55}, "sites": [["Fe", "2a", 0, 0, 0], ["Fe", "2e", 0.25, 0, 0.3644], ["Fe", "2f", 0.25, 0.5, 0.3473], ["Rh", "4h", 0, 0.2489, 0.5], ["Rh", "4k", 0.25, 0.2475, 0.8576], ["Ir", "2b", 0, 0.5, 0]], "relaxed_in": "r²SCAN", "starting_structure": "a calculated one from the Alexandria database"}, "values": {"sites": {"Ir": {"isomer_shift_mm_per_s": 0.86, "quadrupole_splitting_mm_per_s": -0.73, "Vzz_1e21_V_per_m2": -4.45, "asymmetry": 0.64, "Vzz_axis": "at 34° to its shortest bond (to Rh)", "contact_hyperfine_field_T": null}}}, "ground_state": {"method": "r²SCAN", "program": "dft", "energy_above_hull_meV_per_atom": 78, "magnetic_order": "antiferromagnetic"}, "notes_on_the_results": {"notes": ["The parameters are for atoms at rest. Velocities are for the γ ray of 73 keV. The splitting has the sign of eQVzz, for the ground level's tabulated quadrupole moment Q of +751 mb (Stone, IAEA, INDC(NDS)-0833, 2021).", "At Ir, a coarser mesh of k-points changes the quadrupole splitting by 0.04 mm/s.", "At Ir the calculation gives a contact hyperfine field of size 12.9 T.", "By Löwdin's projections in the DFT code, Ir's d orbitals hold 7.93 electrons, and dxy + dx²−y² − (dxz + dyz)/2 − dz² is +0.01, with z along the axis of Vzz. These counts move charge from anions to cations, so they compare only between sites with like neighbours, and to about 0.03 electron. A positive imbalance makes Vzz more positive, but uneven p orbitals, which aren't counted, often outweigh it.", "The isomer shift is against Ir metal, from the density at the nucleus by a straight line that is fitted to the measured shifts of 7 sites. So few sites make the known error itself unsure, and five of them are complex ions, which we calculated in salts of our own choice."]}, "run_times": {"this_property": ["r²SCAN single point with electric field gradients (32 atoms, 224 k-points, spin-polarised): 95 s on 16 vCPUs (Intel Xeon).", "r²SCAN single point with electric field gradients on a coarser k-mesh as a check (32 atoms, 128 k-points, spin-polarised): 1.9 min on 16 vCPUs (Intel Xeon).", "r²SCAN single point (32 atoms, 224 k-points, spin-polarised): 4.2 min on 16 vCPUs (Intel Xeon).", "Together these used 2.0 vCPU-hours."]}}